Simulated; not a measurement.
{"formula": "Ca5Al2Si2N8", "space_group": "Pbcn", "property": "Bader charges", "method": {"name": "r²SCAN, with Bader's analysis of the density", "program": "our DFT code", "known_error": "In our tests on over 100 crystals, our DFT code's and VASP's mean charges of an element differed by 0.01 e in the median, and by about 0.3 e at most, in perchlorates, where our DFT code's match a calculation with all the electrons."}, "notes": ["Sites are numbered by element in the order of the structure's list, and are given only where an element's atoms differ by 0.05 e or more.", "A Bader charge is not an oxidation state: in a salt it's usually smaller, and in an alloy it also counts how the atoms share the space.", "Our own script averages the atoms' charges, and gives any maximum of the density on a bond between two like atoms of a non-metal or metalloid to those atoms.", "The remaining notes are on the crystal's structure and ground state.", "The gap in r²SCAN is typically 20 to 30% too narrow, by our tests."], "structure": {"cell": {"a": 9.225, "b": 6.141, "c": 15.448}, "sites": [["Ca", "4c", 0, 0.1384, 0.25], ["Ca", "8d", 0.141, 0.1259, 0.5748], ["Ca", "8d", 0.1976, 0.1698, 0.8964], ["Al", "8d", 0.1451, 0.411, 0.737], ["Si", "8d", 0.0065, 0.4064, 0.4294], ["N", "8d", 0.0188, 0.4275, 0.8385], ["N", "8d", 0.0466, 0.1409, 0.4097], ["N", "8d", 0.1409, 0.4858, 0.0052], ["N", "8d", 0.2242, 0.1362, 0.7328]], "relaxed_in": "r²SCAN", "starting_structure": "a calculated one from the Materials Project"}, "values": {"mean_charges_e": {"Ca": 1.48, "Al": 2.47, "Si": 3.11, "N": -2.32}, "charges_of_unlike_sites_e": {"Ca1": 1.51, "Ca2": 1.49, "Ca3": 1.46, "N1": -2.41, "N2": -2.22, "N3": -2.33, "N4": -2.34}, "mean_basin_volumes_Å3": {"Ca": 12.3, "Al": 3.9, "Si": 3.4, "N": 17.9}}, "ground_state": {"method": "r²SCAN", "program": "our DFT code", "energy_above_hull_meV_per_atom": 0, "magnetic_order": "none"}, "run_times": {"this_property": ["Our DFT code, r²SCAN single point with Bader charges (68 atoms, 48 k-points): 47 s on 16 vCPUs (AMD EPYC)."]}}